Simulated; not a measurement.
{"formula": "C7H9AuN4S2", "space_group": "P-1", "property": "band gap", "method": {"name": "HSE06, without phonons or spin–orbit coupling, but for the values that name the coupling", "program": "dft", "known_error": ""}, "notes": ["The change that spin–orbit coupling makes to the gap is from HSE06 made self-consistent with it.", "Coordinates of k are in the reciprocal axes of the conventional cell."], "structure": {"cell": {"a": 6.115, "b": 8.101, "c": 11.398, "alpha": 77.13, "beta": 82.03, "gamma": 88.93}, "sites": [["Au", "1a", 0, 0, 0], ["Au", "1d", 0.5, 0, 0], ["C", "2i", 0.039, 0.3569, 0.839], ["C", "2i", 0.0601, 0.8035, 0.4728], ["C", "2i", 0.1722, 0.279, 0.3264], ["C", "2i", 0.3253, 0.3189, 0.4822], ["C", "2i", 0.3725, 0.9983, 0.7483], ["C", "2i", 0.4574, 0.4092, 0.156], ["C", "2i", 0.4675, 0.3794, 0.3792], ["N", "2i", 0.0724, 0.4111, 0.734], ["N", "2i", 0.1425, 0.2572, 0.4469], ["N", "2i", 0.2349, 0.9285, 0.7155], ["N", "2i", 0.3683, 0.3533, 0.2836], ["H", "2i", 0.0183, 0.8954, 0.394], ["H", "2i", 0.0551, 0.2413, 0.2745], ["H", "2i", 0.1658, 0.86, 0.5229], ["H", "2i", 0.1421, 0.6969, 0.4422], ["H", "2i", 0.3346, 0.3136, 0.5765], ["H", "2i", 0.4604, 0.5475, 0.1316], ["H", "2i", 0.37, 0.5637, 0.6362], ["H", "2i", 0.3761, 0.6387, 0.8591], ["H", "2i", 0.3521, 0.3601, 0.1017], ["S", "2i", 0.0121, 0.7119, 0.0112], ["S", "2i", 0.4257, 0.904, 0.2094]], "relaxed_in": "r²SCAN+rVV10", "starting_structure": "a measured one from the Crystallography Open Database"}, "values": {"band_gap_eV": 3.52, "gap_type": "indirect", "valence_top_at": "zone-boundary point k = (0, 0.5, 0.5)", "conduction_bottom_at": "zone-boundary point k = (0.5, 0, 0)", "least_direct_gap_eV": 3.78, "least_direct_gap_at": "Γ", "band_gap_with_spin_orbit_eV": 3.4, "least_direct_gap_with_spin_orbit_eV": 3.55}, "ground_state": {"method": "r²SCAN+rVV10", "program": "dft", "energy_above_hull_meV_per_atom": 226, "band_gap_eV": 2.75, "band_gap_with_spin_orbit_eV": 2.63, "magnetic_order": "none"}, "run_times": {"this_property": ["HSE06 single point with band energies (46 atoms, 20 k-points, bands at 7 k-points): 38 s on 32 vCPUs (Intel Xeon).", "HSE06 single point with band energies (46 atoms, 8 k-points, bands at 1 k-point): 30 s on 16 vCPUs (Intel Xeon).", "HSE06+SOC single point with band energies (46 atoms, 8 k-points, bands at 1 k-point): 1.8 min on 32 vCPUs (Intel Xeon).", "Together these used 84 vCPU-minutes."]}}